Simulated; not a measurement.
{"property": "adsorption energy", "adsorbate": "SiCl4", "adsorbate_name": "silicon tetrachloride", "adsorbate_formula": "Cl4Si", "surface": "bare C54-TiSi₂(001)", "series": ["Adsorption of the chlorosilanes on bare C54-TiSi₂(001), changing the number of Cl", "Adsorption of the methylchlorosilanes on bare C54-TiSi₂(001), changing the number of Cl", "Adsorption of the compounds SiX4 on bare C54-TiSi₂(001), changing the ligands", "Adsorption of the compounds MCl4 on bare C54-TiSi₂(001), changing the central atom M", "Adsorption of SiCl4 on bare silicides and aluminides, changing the compound"], "definition": "The energy of the slab with one adsorbate, less those of the relaxed clean slab and the free adsorbate, so that a negative one means binding. It has no zero-point, thermal or spin–orbit term.", "method": "Plane-wave PAW DFT, with a dipole correction and Gaussian smearing of 0.2 eV, extrapolated to none. r²SCAN+rVV10 relaxed the slabs at a cutoff of 570 eV with a shifted 2×2 mesh, and their energies are single points with a Γ-centred 3×3 mesh. rev-vdW-DF2, vdW-DF2 and optB88-vdW each relaxed the lowest structure and its references again, with no search of its own (so a looser form may be lower in it) and with the slab scaled to its own lattice, at 510 eV (570 for vdW-DF2 and optB88-vdW). The free adsorbate is in a box, at Γ with 0.01 eV of smearing. The DFT code's cutoffs are the middle of a smooth edge, and its single points have its search for lower electronic states. The slab's runs have no spin.", "slab": "The slab was cut from the bulk crystal, with 4 atomic layers. The lowest 2 are held at the bulk's places. Its cell has 32 Ti and 64 Si, and one adsorbate on one side, which is 0.64 per nm².", "search": "The learned potential PET-MAD with D3 and another learned potential proposed poses from 208 starts and 48 further moves. DFT took a few steps in 11 trials, and went on to relax 5. The search was for the whole molecule, and didn't look for its reactions, whose products may lie much lower. Starts were put in contact, so a barrier may lie between the gas and a structure here.", "known_errors": "This sort of face wasn't checked against measurements. On others r²SCAN+rVV10 mostly bound small adsorbates too strongly, with mean errors of 23% for atoms, radicals and CO on bare metals, 31% for other molecules there and 41% on bare conducting compounds. Against the RPA on its own structures, on Cu, Ru, Mo and TiN, r²SCAN+rVV10 bound molecules more strongly by 0.42 eV on average (44%, in 38 cases), and atoms and radicals by 0.45 eV (12%, in 17). rev-vdW-DF2 did so by 21% and 13%. In 70 random cases, two searches that were at least as thorough as this one differed by over 0.05 eV in five (by up to 1.2 eV, or about 50%), and in a sixth only one of them found a minimum with the molecule whole. So a lower structure is missed in a few per cent or more. In 25 cases, 1.3 to 2 times the area moved the energy by 0.02 eV on average (1%), and 0.19 at most. On ten metallic faces two more held layers moved CO's and O's energies by 0.06 eV on average (2%), and by 0.13 at most.", "notes": ["This four-layer slab takes a slight (2×1) distortion, which is calculated and not a measured one.", "The energies here count from a higher, metastable form."], "adsorption_energy_eV": {"r²SCAN+rVV10": -0.73, "rev-vdW-DF2": null, "vdW-DF2": null, "optB88-vdW": -0.8}, "why_null": {"rev-vdW-DF2": "It didn't keep this form in that functional. It is split into Cl3Si (bonded to the surface's Si and Ti) and Cl (bonded to the surface's Ti). Within the adsorbate 1 Si–Cl bond opened.", "vdW-DF2": "The slab doesn't keep its form in that functional, where atoms of the clean one moved by up to 1.2 Å."}, "agreement": "The 2 functionals agree on the sign. They span 0.07 eV, or 10% of r²SCAN+rVV10's value.", "lower_product_from_another_start": {"about": "So in r²SCAN+rVV10 the whole adsorbate is at best metastable. The barrier to this wasn't calculated and may be high, and other products may lie lower.", "binding": "It is split into Cl3Si (bonded to the surface's Si and Ti) and Cl (bonded to the surface's Ti). Within the adsorbate 1 Si–Cl bond opened.", "energy_from_the_same_zero_eV": {"r²SCAN+rVV10": -2.83, "rev-vdW-DF2": -2.85, "vdW-DF2": null, "optB88-vdW": -2.94}, "why_null": {"vdW-DF2": "The slab doesn't keep its form in that functional, where atoms of the clean one moved by up to 1.2 Å."}}, "log10_of_the_desorption_rate_per_s": {"about": "Only an estimate, which takes the binding energy for the barrier. Its prefactor of 1e16 per second is assumed, and could be off by two or three powers of ten. Each 0.1 eV of error in the energy is about another, and r²SCAN+rVV10 mostly binds too strongly, so the true rate is probably higher, and may lie outside the range. A reaction may come first.", "150 °C": {"r²SCAN+rVV10": 7, "range_over_the_functionals": [6, 7]}, "300 °C": {"r²SCAN+rVV10": 10, "range_over_the_functionals": [9, 10]}}, "in_r²SCAN+rVV10": {"geometry": {"about": "A bond here is a distance within 0.4 Å of the sum of two covalent radii, or 0.3 Å with H.", "binding": "2 of its Cl are each bonded to 1 Ti of the surface.", "bonds_to_the_surface": {"adsorbate Cl (which had bonds to 1 Si) to surface Ti": {"ang": [2.81, 2.82], "bond_index_ICOBI": [0.16, 0.15]}}, "height_of_its_lowest_Cl_over_the_outermost_Si_and_Ti_ang": 2.77, "its_most_changed_bonds_free_and_adsorbed_ang": {"Si–Cl": [[2.022, 2.058], [2.022, 2.058], [2.022, 2.014], [2.022, 2.018]]}, "largest_move_in_the_slab_but_for_H_ang": {"Si": 0.08}, "shortest_distance_to_its_periodic_images_ang": 9.42}, "parts_of_the_energy_eV": {"straining_the_slab": 0.05, "straining_the_adsorbate": 0.06, "joining_the_two_in_those_shapes": -0.84}, "rVV10's_term_within_the_whole_eV": -0.4, "bader_charges_e": {"net_on_the_adsorbate's_atoms": -0.1, "at_its_closest_bonds_before_and_after": {"adsorbate Cl (which had bonds to 1 Si)": [-0.76, -0.79], "surface Ti": [1.23, 1.25]}}, "dipole_of_the_free_adsorbate_debye": 0.0, "work_function_clean_and_covered_eV": [3.84, 3.47], "d_band_centre_of_the_clean_site_from_the_fermi_level_eV": {"Ti": 0.96}, "vibrations": {"about": "Harmonic and unscaled. The slab is fixed but for atoms bonded to the adsorbate (unless 6.5 or more times as heavy as their partner), so some modes are partly the slab's. The zero-point change is with all of it fixed. The adsorbed list has only modes with over 12% of their kinetic energy on the adsorbate. Modes against the surface are rough, and those under 100 cm⁻¹ aren't listed.", "free_per_cm": [614, 611, 611, 416, 218, 218, 218, 145, 145], "adsorbed_per_cm": [615, 577, 547, 373, 226, 222, 206, 205, 200, 159, 147], "change_of_zero_point_energy_on_adsorption_eV": 0.01}, "other_relaxed_structures": [{"binding": "1 of its Cl is bonded to 1 Ti of the surface.", "closest_bonds": ["adsorbate Cl (which had bonds to 1 Si) to surface Ti, 2.71 Å"], "energy_from_the_same_zero_eV": -0.63}], "structure": {"about": "In Å, from the slab's nearest atom, with z along the outward normal.", "cell_ang": [[12.547, 0.0, 0.0], [-1.763, 12.492, 0.0], [0.0, 0.0, 27.0]], "adsorbate": ["Si -2.35 -0.18 3.59", "Cl -3.07 1.70 3.47", "Cl -3.67 -1.52 2.76", "Cl -0.47 -0.28 2.76", "Cl -2.14 -0.72 5.52"], "nearest_atoms_of_the_slab": ["Ti 0.00 0.00 0.00", "Ti -4.23 -1.60 0.00", "Si -1.58 -2.38 -0.10", "Si -2.65 0.75 -0.10", "Si 0.94 -2.44 -0.04", "Ti -3.54 3.15 -0.04", "Si -3.44 -4.32 0.04", "Si -5.17 0.83 -0.04", "Si -0.80 2.71 0.04", "Si -6.14 -3.55 0.04"]}}, "as_the_other_functionals_relaxed_it": {"optB88-vdW": {"lattice_longer_by_percent": 1.0, "bond_from_its_Cl_to_Ti_ang": 2.76}}, "orbital_levels_from_the_vacuum_eV": {"about": "An empty level within 1.2 eV of the vacuum is left out.", "r²SCAN+rVV10": {"free_adsorbate": {"highest_filled": -8.47, "lowest_empty": -1.39}}}, "runs_below": "They are those on the slab with its adsorbate, and any that ran out of memory. The references' had like inputs, and are left out with their warnings. The first steps were stopped after six on purpose, which the DFT code can call a failure.", "run_times": ["relaxations with a learned potential, and not DFT (101 atoms): 22 s on one shared H100.", "search for poses with the learned potential PET-MAD-S 1.6.0 and D3 (101 atoms): 780 s on 16 vCPUs (Intel Xeon).", "r²SCAN+rVV10 first steps from several poses in the DFT code, 4 runs (101 atoms): 311 to 785 s each on 8 vCPUs (AMD EPYC).", "r²SCAN+rVV10 relaxation, 4 runs (101 atoms): 98 to 234 s each on 8 vCPUs (AMD EPYC, Intel Xeon).", "r²SCAN+rVV10 forces at displaced structures, for vibrations, in the DFT code (101 atoms): 3,165 s on 8 vCPUs (AMD EPYC).", "r²SCAN+rVV10 single point, 3 runs (101 atoms): 161 to 397 s each on 16 vCPUs (AMD EPYC).", "rev-vdW-DF2 relaxation, 2 runs (101 atoms): 126 to 595 s each on 8 vCPUs (AMD EPYC).", "rev-vdW-DF2 single point, 2 runs (101 atoms): 48 to 67 s each on 16 vCPUs (AMD EPYC).", "vdW-DF2 relaxation, 2 runs (101 atoms): 527 to 1,298 s each on 8 vCPUs (AMD EPYC).", "vdW-DF2 single point, 2 runs (101 atoms): 49 to 50 s each on 16 vCPUs (AMD EPYC).", "optB88-vdW relaxation, 2 runs (101 atoms): 158 to 285 s each on 8 vCPUs (AMD EPYC).", "optB88-vdW single point, 2 runs (101 atoms): 57 to 82 s each on 16 vCPUs (AMD EPYC)."]}